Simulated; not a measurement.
{"film": "Ru", "face": "Ru(0001)", "precursor": "[RuCl2(CO)3]2", "co_reactants": ["(CH3)3CNH2"], "about": "A calculated cycle of thermal atomic layer deposition (ALD), in growth on one face of the film itself, so it says nothing of nucleation on another material. Its values are calculated, and use a measurement only where they say so. The precursor and the process may never have been tried, and volatility wasn't calculated. * marks an adsorbed species, (g) a gas and (s) a solid. Formulas show which atoms are joined, and no multiple bonds.", "caveat": "In rev-vdW-DF2's tests of this slab with Cl, CO and an adatom, a finer k-mesh than the energies' moved an energy of adsorption by up to 0.01 eV (0.5%), a wider cell (where the site was the same) by 0.01 eV (0.6%), and more held layers by 0.07 eV (3.3%), where the percentages are of those energies' mean size.", "series": ["Thermal ALD on Ru(0001) with (CH3)3CNH2, in which the metal's precursor changes", "Thermal ALD on Ru(0001) from [RuCl2(CO)3]2, in which the co-reactant changes", "Thermal ALD from [RuCl2(CO)3]2 and (CH3)3CNH2, in which the film or its face changes"], "conditions": "[RuCl2(CO)3]2 at 10 Pa for 2 s, then (CH3)3CNH2 at 100 Pa for 10 s, each followed by 5 s in vacuum. Single RuCl2(CO)3 units are in equilibrium with larger molecules, which are taken to land as such units with no barrier.", "method": {"slab": "The slab was cut from the crystal at rev-vdW-DF2's lattice (a = 2.711, c = 4.276 Å), and is 6.4 Å thick, with its lowest 50% of atoms held.", "dft": "Plane-wave PAW DFT in our DFT code. Each adsorbed fragment and each step was calculated alone on a slab about 11 to 14 Å wide. Learned potentials proposed poses and paths, and rev-vdW-DF2 gave the structures and the adsorbates' harmonic vibrations. r²SCAN+rVV10, optB88-vdW and RPBE are single points on those. optB88-vdW is close kin to rev-vdW-DF2, so their agreement shows little. RPBE has no dispersion, and can leave a molecule unbound on those structures, which acts as a false barrier to its landing, so its kinetics means little for bulky precursors.", "network": "The steps were listed by rule: the loss of each ligand, the scissions of small fragments, chosen transfers of H and of ligands, and the ways to volatile products. A step outside that list may be faster. A metal complex or silane that any of our cycles doses is taken only in the pose in which it lands, even where a step makes it on the face. Some have a form that is lower by 0.2 to about 2 eV, so such a step can be far too slow. A larger ligand breaks down only by the one or two routes that a rough search with the learned potential PET-MAD found easiest, and takes H in one order. That choice matters: for one Ru precursor, adding other cycles' carbon fragments cut the growth 7 to 600 times, and the precursor's own deposition thousands of times.", "rates": "Harmonic transition-state theory, on the adsorbates' own modes less a saddle's lowest, with those under 50 cm⁻¹ raised to that, and ideal gases with their full entropy. There's no tunnelling, and equivalent paths count once. Diffusion and a molecule's landing in its adsorbed state are assumed to have no barrier. An atom joins or leaves a solid, with no barrier, as a bare adatom. On a flat face a lone one usually lies well above the solid, so the last ligand may leave more easily at a real step or island. A metal atom can also do so with one of the face's O, as at a kink, and in a further run with one halogen. Either can give etching, which may or may not be real. Where DFT's layers of a compound film's own elements, or of Al or Zn, gather into islands, atoms also pass straight between those and the solids, which can speed etching as well as growth, though a step's values are a lone adatom's. Other atoms first have to leave theirs.", "simulation": "Our own mean-field rate equations, with 15 sites a nm² and nothing fitted to measurements, ran from the clean face for up to 100 cycles. Residues can go on building up for thousands, so even a growth that isn't marked as still changing may later fall, or stop. By-products never return, one with a metal, Si or B but no C or H leaves no faster than its vapour pressure in that functional allows (where it isn't also a reactant, and the calculated solids and 100 Pa of O2 can make it up; RPBE's is often many powers of ten above the others', and can give false etching), and the face keeps its structure. In a cycle, residues stay on top and block the face, and a solid that their chemical potentials favour is only noted. The precursor was also run by itself, on the steps that all its cycles on this face share, and once more with its metal's carbides, nitrides, oxides and phosphides free to grow and one atomic layer of the film within reach. Any carbon of its own can also become graphite, with no barrier, in a third such run, and in no other. In those three its own O, and its N except on a nitride, are crowded as its other fragments are. No other solid has a surface of its own, so the model can miss the growth of an oxide that ends a real window. The cycles ended sooner only where they repeated exactly, or were very slow to integrate. Any others are marked as still changing if their deposit varied by over 5% plus 0.005 atoms a nm² in the last 30, unless they swing. A swing's mean can depend on the time steps. Bare foreign adatoms that are under 1e-20 a site name no solid, unless the face also holds islands of them, or bare carbon chains. A gas whose solids weren't calculated is assumed to have another halide's vapour pressure: RuCl3 takes RuI3's. In rev-vdW-DF2 at 300 °C, 37 pairs of one metal's like chlorides, bromides and iodides, of which at least one was under 100 Pa, differed by a mean 0.8 powers of ten (6% of the free energy of vaporisation), and Mo's and Rh's fluorides by up to 4.", "crowding": "A fragment's binding weakens as in DFT's layers of it, or of one with the same two or more atoms other than H, and steeply beyond the densest, which a small cell can make too sharp for a large ligand. Any other, and NH3, is raised by the layer's spreading pressure times its van der Waals footprint, and if it's volatile by at most its binding. Any attraction in DFT's layers is left out, unless single atoms gather into islands. A gas with a calculated vapour pressure counts as volatile above 1e-4 Pa, a sharp switch that can itself start or stop the growth. Only this cycle's own layers lend their curves, so another cycle on this face may crowd the same fragment differently. A molecule that may lie on top of the layer takes almost no room, so one that evaporates slowly can pile up past a layer. A metal complex's saddle is raised as its reactants are, and any other by the mean of its two sides. There are no hydrogen bonds between unlike species, so NH3 and H2O are hindered too much. In 5678 of our rev-vdW-DF2 calculations of a fragment or a saddle in a layer of another, made after this rule was chosen, the mean rise was 0.52 eV, and 0.80 eV by this rule, whose mean error was 0.50 eV (77% of the rises' mean size). 40% of those layers were of O, CO, Cl or F, and 75% on pure metals. A full layer can jam, since a step's products need their whole size in it, which can give a false lack of growth. Growth can be very sensitive to those sizes: making one residue 7% smaller cut one cycle's a hundredfold, and giving fragments that differ only in H their own sizes, in place of one, moved some onsets by over 200 K, in several functionals alike. The model also assumes that H crowds only H, that bare metal atoms crowd only each other, that a co-reactant's own O, N, halogen, Si, B, Al or Zn species crowd only each other (but for O beside a halide or oxide precursor), and that all the rest crowd each other. In DFT's layers those groups do crowd each other. The assumption stands in for a real layer's defects and for reactions on top of it, so the groups' amounts can add up to more than a real face holds. One further run has a single group. Where a layer was calculated in two cells, and its lone fragment binds more strongly in the wider one than in the narrower, that gain is left out, as is any smaller repulsion."}, "checks_against_measurements": ["This model missed our pass mark against published processes (70% of each outcome right, and temperatures within 50 K, better than guessing their median and 75% in order). So did an earlier version, whose cases guided its changes. It ran at its own doses, on flat faces, and is fitted to no case, but wasn't built blind to any. Growth counted, self-limited or not, at any temperature that the paper tried, unless one foreign solid stayed favoured. The figures are rev-vdW-DF2's. Its new cases are too few for a pass. Of 6 processes that grew the metal, it grew it in 3, but all of those are just old cases with one more dose. In 6 that grew an oxide or a nitride, it grew no metal, but nothing else either. For 7 precursors, its temperatures of decomposition were a mean 219 K from the published ones (42% of the absolute temperature; +162 K with its sign), or 120 K (23%; +40 K) if their carbon can become graphite, against 85 K for guessing their median. Many of the published ones are only upper bounds, and one is disputed. On the old cases, which are no test of the changes, it grew the metal in 19 of the 24 that did (RPBE in 4, and rev-vdW-DF2 in 2 if every adsorbate crowds every other), and wrongly in 3 of the 11 that didn't. It was off by 78 K (16%; +58 K) in 18 lowest reported temperatures of growth, against 47 K for guessing, and by 267 K (50%; +255 K) in 8 of decomposition, or 126 K (24%; +37 K) with graphite, against 86 K. Temperatures outside 50 to 650 °C count as those ends, and without graphite 9 of the 15 precursors didn't decompose below 650 °C. Most of the processes that grew the metal burn the ligands of Ru, Rh or Ir, and none confirms the model's growth from a chloride, or of a silicide or an aluminide.", "Against the tabulated enthalpies of 26 whole reactions of 12 precursors (halides, carbonyls and RuO₄), for each molecule of precursor, the mean absolute error was 1.57 eV (47% of the mean size) in rev-vdW-DF2, 1.59 (47%) in r²SCAN+rVV10, 1.94 (57%) in optB88-vdW and 1.76 (52%) in RPBE. Every one was too far uphill in every method, so the methods' spread doesn't show this error. VASP repeated three of them in all but RPBE, and was a further 0.05 to 0.36 eV uphill (2% to 13% of the error). In rev-vdW-DF2, 93 differences between them of over 0.3 eV (5.1 on average) were 15% off, and 95% had the right sign. So rev-vdW-DF2 missed our pass mark (0.5 eV and 15%). For 3 that burn two precursors' ligands, the mean absolute error was 5.53 eV (8.9% of the mean size) in rev-vdW-DF2, 4.46 (7.1%) in r²SCAN+rVV10, 5.67 (9.1%) in optB88-vdW and 4.88 (7.8%) in RPBE. So rev-vdW-DF2 missed our pass mark (the same).", "Against 15 barriers of small molecules on Ru, Rh, Ir and NiAl, derived from measurements (three are those of functionals that match molecular beams, one of them RPBE), the mean absolute error was 0.41 eV (46% of the mean size) in rev-vdW-DF2, 0.50 (55%) in r²SCAN+rVV10, 0.35 (39%) in optB88-vdW and 0.16 (18%) in RPBE. On average rev-vdW-DF2 put the 7 from the gas 0.56 eV (77%) too low, the 5 splittings on the surface 0.29 eV (31%) too low and the 3 recombinations 0.28 eV (22%) too high. In rev-vdW-DF2, 29 differences between them of over 0.2 eV (0.87 on average) were 58% off, and 86% had the right sign. So rev-vdW-DF2 missed our pass mark (0.2 eV and 25%, with differences under 50% off and 85% right in sign). RPBE met it. Trends between faces are barely tested. No measured case had a halogen, a precursor or a large ligand, or was on Mo or a silicide.", "Against 9 binding energies of H, O and small molecules on Ru, Rh and Ir, derived from measurements, the mean absolute error was 0.33 eV (29% of the mean size) in rev-vdW-DF2, 0.49 (43%) in r²SCAN+rVV10, 0.33 (29%) in optB88-vdW and 0.29 (25%) in RPBE. In rev-vdW-DF2, all of them were too strong. RPBE's error is mostly that of NH₃ and two alkanes, which it binds too weakly or not at all. In rev-vdW-DF2, 7 differences between them of over 0.2 eV (0.61 on average) were 25% off, and 100% had the right sign. So rev-vdW-DF2 missed our pass mark (0.2 eV and 25%, with differences under 50% off and 85% right in sign). Trends between faces are barely tested. No measured case had a halogen, a precursor or a large ligand, or was on Mo or a compound."], "this_network": {"fragments": 88, "steps": {"with a saddle": 137, "with no saddle on their lowest proposed path": 4, "with an estimated top": 5, "dropped, since a fragment of theirs falls apart by itself": 1, "left out for want of a value": 1}, "layers": 17, "left_out": ["NH3* + Cl* → NH2* + HCl*"]}, "how_steps_are_given": "Each functional's list is the reaction energy and the barrier (electronic, in eV), and log10 of the rate constant per second at 200, 300 and 400 °C. All are for the bare face, and count from reactants that lie apart, so crowding changes them. A rate is the constant times each reactant's coverage, and a landing's is for one site at its dose's pressure. The bonds and the prefactor are rev-vdW-DF2's, and the prefactor goes with the electronic barrier at 300 °C. The lists of fastest steps rank only scissions, chosen transfers and desorption, and not additions or most other reverse steps, which may be faster.", "cycle": {"simulation": "rev-vdW-DF2's at 300 °C", "outcome": "unlimited growth", "its last cycle's balance for each Ru atom, to two figures, without traces but with side reactions, which an endless supply of gas can make huge": "RuCl2(CO)3(g) → Ru(s) + Cl2(g) + 3 CO(g)", "doubt": "For its gases to leave at 300 °C, the model's crowding has to weaken their binding: Cl2's by at least 3.2 eV. On a real face they may stay, or react in another way.", "route": "One closed route along that cycle's net flows, for one unit of Ru. Others run beside it, so its net reaction needn't be the balance. On balance this route takes up no (CH3)3CNH2.", "net": {"reaction": "RuCl2(CO)3(g) → Ru(s) + Cl2(g) + 3 CO(g)", "electronic energy, and free energy at 200, 300 and 400 °C with each gas at 1 bar, in eV": {"rev-vdW-DF2": [3.95, 1.84, 1.44, 1.04], "r²SCAN+rVV10": [4.35, 2.24, 1.84, 1.45], "optB88-vdW": [3.96, 1.85, 1.45, 1.06], "RPBE": [3.87, 1.76, 1.36, 0.97]}, "agreement": "The functionals agree on the sign at 300 °C, where they differ by up to 0.48 eV, or 32% of its mean size.", "by_other_methods": {"about": "Enthalpy at 298 K, partly from measurement. The gases and the solid's free atoms are in each method, in Gaussians, with rev-vdW-DF2's vibrations. The atoms condense by their elements' measured enthalpies of sublimation (CRC Handbook, 2000), and a compound forms from its elements in rev-vdW-DF2. It has no spin–orbit coupling, whose lowering of a heavy atom would put deposition further downhill. No rate or simulation uses it. Against the tabulated enthalpies of 12 reductions of gaseous halides and oxides by H₂, the mean absolute error was 0.46 eV (20% of the mean size) in ωB97M-V, 0.55 (23%) in ωB97M(2) and 0.35 (15%) in CCSD(T). So ωB97M-V missed our pass mark (0.5 eV and 15%). On the 26 reactions by which the slabs' methods were checked, the mean absolute error was 0.72 eV (21% of the mean size) in ωB97M-V, 0.85 (25%) in ωB97M(2) and 0.32 (9.4%) in CCSD(T). On the 3 that burn ligands, the mean absolute error was 1.68 eV (2.7% of the mean size) in ωB97M-V, 1.68 (2.7%) in ωB97M(2) and 0.32 (2.1%) in CCSD(T) (on the 1 that gave a value). No scored case had Rh or Ir.", "enthalpy_at_25_°C_eV": {"CCSD(T)": 2.89, "ωB97M-V": 2.52, "ωB97M(2)": 3.29}}}, "doses": [{"dose": "[RuCl2(CO)3]2", "sum": "RuCl2(CO)3(g) → Ru(s) + Cl2(g) + 3 CO(g)", "steps": [{"step": "RuCl2(CO)3(g) → RuCl2(CO)3*", "rev-vdW-DF2": [-4.84, 0.0, 1.3, 2.9, 3.6], "r²SCAN+rVV10": [-5.38, 0.0, 0.2, 2.0, 3.1], "optB88-vdW": [-4.75, 0.0, 0.9, 2.5, 3.5], "RPBE": [-2.7, 0.0, 3.7, 3.7, 3.6]}, {"step": "RuCl2(CO)3* → RuCl2(CO)2* + CO*", "note": "In DFT further bonds parted beyond its top.", "rev-vdW-DF2": [-0.64, 0.2, 10.5, 10.9, 11.1], "r²SCAN+rVV10": [-0.75, 0.15, 11.0, 11.3, 11.5], "optB88-vdW": [-0.64, 0.2, 10.5, 10.9, 11.1], "RPBE": [-0.65, 0.19, 10.6, 11.0, 11.2], "bonds_at_the_saddle": "Ru–C 3.13 Å", "log10_prefactor": 12.7}, {"step": "RuCl2(CO)2* → RuCl2(CO)* + CO*", "rev-vdW-DF2": [0.32, 0.51, 8.2, 9.2, 9.8], "r²SCAN+rVV10": [0.33, 0.54, 7.9, 8.9, 9.6], "optB88-vdW": [0.36, 0.52, 8.2, 9.1, 9.8], "RPBE": [0.26, 0.52, 8.1, 9.1, 9.7], "bonds_at_the_saddle": "Ru–C 3.18 Å", "log10_prefactor": 13.7}, {"step": "RuCl2(CO)* → RuCl2* + CO*", "rev-vdW-DF2": [-0.4, 0.15, 11.1, 11.4, 11.7], "r²SCAN+rVV10": [-0.45, 0.12, 11.4, 11.7, 11.9], "optB88-vdW": [-0.48, 0.1, 11.7, 11.9, 12.1], "RPBE": [-0.68, 0.0, 12.7, 12.7, 12.8], "bonds_at_the_saddle": "Ru–C 2.41 Å", "log10_prefactor": 12.7}, {"step": "RuCl2* → RuCl* + Cl*", "rev-vdW-DF2": [-0.32, 0.3, 9.5, 10.0, 10.4], "r²SCAN+rVV10": [-0.29, 0.32, 9.3, 9.9, 10.3], "optB88-vdW": [-0.29, 0.33, 9.2, 9.8, 10.2], "RPBE": [-0.48, 0.38, 8.6, 9.3, 9.8], "bonds_at_the_saddle": "Ru–Cl 3.02 Å", "log10_prefactor": 12.7}, {"step": "RuCl* → Ru* + Cl*", "rev-vdW-DF2": [-0.14, 0.43, 7.8, 8.6, 9.1], "r²SCAN+rVV10": [-0.18, 0.39, 8.2, 8.9, 9.4], "optB88-vdW": [-0.07, 0.47, 7.3, 8.2, 8.8], "RPBE": [0.21, 0.77, 4.1, 5.5, 6.5], "bonds_at_the_saddle": "Ru–Cl 2.69 Å", "log10_prefactor": 12.3}, {"step": "CO* → CO(g)", "times": "3", "rev-vdW-DF2": [2.03, 2.03, -5.3, -1.7, 0.8], "r²SCAN+rVV10": [2.22, 2.22, -7.3, -3.4, -0.6], "optB88-vdW": [1.99, 1.99, -4.8, -1.3, 1.1], "RPBE": [1.65, 1.65, -1.2, 1.7, 3.7], "log10_prefactor": 16.2}, {"step": "2 Cl* → Cl2(g)", "note": "No minimum was found for Cl2*, whose pieces stand for it.", "rev-vdW-DF2": [5.22, 5.22, -38.9, -29.4, -22.7], "r²SCAN+rVV10": [5.78, 5.78, -44.9, -34.3, -26.9], "optB88-vdW": [5.14, 5.14, -38.1, -28.7, -22.1], "RPBE": [4.19, 4.19, -28.0, -20.4, -15.0], "log10_prefactor": 16.5}, {"step": "Ru* → Ru(s)", "reaction_energy_eV": {"rev-vdW-DF2": -1.34, "r²SCAN+rVV10": -1.37, "optB88-vdW": -1.26, "RPBE": -1.24}}]}]}, "competing_reactions": {"fastest_steps_of_each_reactant_and_ligand": {"RuCl2(CO)3*": [{"step": "RuCl2(CO)3* → RuCl(CO)3* + Cl*", "note": "In DFT further bonds parted beyond its top.", "rev-vdW-DF2": [-0.9, 0.03, 12.0, 12.1, 12.1], "r²SCAN+rVV10": [-1.03, 0.02, 12.1, 12.1, 12.1], "optB88-vdW": [-0.8, 0.03, 12.0, 12.0, 12.1], "RPBE": [-0.64, 0.01, 12.2, 12.2, 12.2], "bonds_at_the_saddle": "Ru–Cl 3.18 Å", "log10_prefactor": 12.3}, {"step": "RuCl2(CO)3* → RuCl2(CO)2* + CO*", "values": "as above"}, {"step": "RuCl2(CO)3* + H* → RuCl(CO)3* + HCl*", "note": "Its top isn't a converged saddle, but is held where a learned potential's was.", "rev-vdW-DF2": [1.11, -5.7, -2.4, -0.1], "r²SCAN+rVV10": [1.15, 1.88, -7.4, -3.8, -1.3], "optB88-vdW": [1.13, 1.66, -5.0, -1.8, 0.4], "RPBE": [1.14, 1.49, -3.2, -0.3, 1.7], "log10_prefactor": 12.8}, {"step": "RuCl2(CO)3* → RuCl2(CO)3(g)", "rev-vdW-DF2": [4.84, 4.84, -33.4, -24.5, -18.3], "r²SCAN+rVV10": [5.38, 5.38, -39.2, -29.3, -22.4], "optB88-vdW": [4.75, 4.75, -32.5, -23.7, -17.6], "RPBE": [2.7, 2.7, -10.6, -5.7, -2.3], "log10_prefactor": 18.0}], "(CH3)3CNH2*": [{"step": "(CH3)3CNH2* → CH3C(CH2)(CH3)NH2* + H*", "rev-vdW-DF2": [-0.31, 0.57, 7.8, 8.6, 9.2], "r²SCAN+rVV10": [-0.42, 0.56, 7.9, 8.7, 9.3], "optB88-vdW": [-0.15, 0.69, 6.5, 7.5, 8.3], "RPBE": [0.06, 0.85, 4.8, 6.2, 7.1], "bonds_at_the_saddle": "C–H 1.55 Å", "log10_prefactor": 13.6}, {"step": "(CH3)3CNH2* → (CH3)3CNH2(g)", "rev-vdW-DF2": [1.44, 1.44, 2.4, 4.9, 6.7], "r²SCAN+rVV10": [1.65, 1.65, 0.2, 3.1, 5.1], "optB88-vdW": [1.48, 1.48, 1.9, 4.5, 6.3], "RPBE": [0.3, 0.3, 13.0, 13.1, 13.1], "log10_prefactor": 17.6}], "CO*": [{"step": "CO* → CO(g)", "values": "as above"}, {"step": "CO* → C* + O*", "rev-vdW-DF2": [-0.25, 2.03, -8.7, -5.1, -2.5], "r²SCAN+rVV10": [-0.44, 2.07, -9.1, -5.4, -2.8], "optB88-vdW": [-0.18, 2.13, -9.8, -5.9, -3.2], "RPBE": [0.21, 2.42, -12.9, -8.5, -5.4], "bonds_at_the_saddle": "C–O 1.77 Å", "log10_prefactor": 12.8}]}, "the_precursor_alone": {"about": "One dose and purge of the precursor on the clean face at 400 °C, in rev-vdW-DF2's simulation.", "gases_given_off_less_taken_up_per_nm2": {"CO(g)": 67, "RuCl2(CO)3(g)": -22, "Cl2(g)": 18, "[RuCl2(CO)3]2(g)": -0.29, "RuCl3(g)": 0.028}, "left_on_each_nm2": {"Cl*": 7.8}, "doubt": "For its gases to leave at 400 °C, the model's crowding has to weaken their binding: Cl2's by at least 2.9 eV. On a real face they may stay, or react in another way.", "one_of_its_routes": "RuCl2(CO)3(g) → Ru(s) + Cl2(g) + 3 CO(g)", "steps": [{"step": "RuCl2(CO)3(g) → RuCl2(CO)3*", "values": "as above"}, {"step": "RuCl2(CO)3* → RuCl2(CO)2* + CO*", "values": "as above"}, {"step": "RuCl2(CO)2* → RuCl2(CO)* + CO*", "values": "as above"}, {"step": "RuCl2(CO)* → RuCl2* + CO*", "values": "as above"}, {"step": "RuCl2* → RuCl* + Cl*", "values": "as above"}, {"step": "RuCl* → Ru* + Cl*", "values": "as above"}, {"step": "CO* → CO(g)", "times": "3", "values": "as above"}, {"step": "2 Cl* → Cl2(g)", "values": "as above"}, {"step": "Ru* → Ru(s)", "values": "as above"}]}, "by_thermodynamics": {"about": "Each reactant's most favourable overall reaction by itself or with the film, whatever its rate, among the calculated solids and this network's gases, by rev-vdW-DF2's free energy at 300 °C.", "[RuCl2(CO)3]2": {"reaction": "[RuCl2(CO)3]2(g) → 2 Ru(s) + 3 C(s) + 3 CO2(g) + 2 Cl2(g)", "electronic energy, and free energy at 200, 300 and 400 °C with each gas at 1 bar, in eV": {"rev-vdW-DF2": [2.17, -0.09, -0.54, -0.97], "r²SCAN+rVV10": [2.83, 0.57, 0.13, -0.3], "optB88-vdW": [2.59, 0.33, -0.11, -0.54], "RPBE": [2.49, 0.23, -0.21, -0.65]}, "agreement": "The functionals disagree on the sign at 300 °C, where they differ by up to 0.67 eV, or 271% of its mean size."}, "(CH3)3CNH2": {"reaction": "(CH3)3CNH2(g) → 5/4 C(s) + 1/2 N2(g) + 11/4 CH4(g)", "electronic energy, and free energy at 200, 300 and 400 °C with each gas at 1 bar, in eV": {"rev-vdW-DF2": [-0.53, -2.19, -2.48, -2.77], "r²SCAN+rVV10": [-0.49, -2.15, -2.44, -2.73], "optB88-vdW": [-0.62, -2.29, -2.58, -2.87], "RPBE": [-0.92, -2.58, -2.88, -3.17]}, "agreement": "The functionals agree on the sign at 300 °C, where they differ by up to 0.44 eV, or 17% of its mean size."}}, "decomposition_in_the_gas": {"method": "Single points in Gaussian bases in our DFT code, on PBE0-D3(BJ) structures, for the single steps that a search with the learned potential OrbMol-v2 found likeliest. Saddles have transition-state theory's rates, and bonds that break without one a ceiling, from rejoining at every collision. The rates are for 10 Pa of the vapour in 100 Pa of N2, and are forward ones alone, so less is lost where the products rejoin. Surfaces, chains and routes of several steps aren't counted, and can be far faster. Against 5 measured rates of silanes' and aluminium alkyls' eliminations at high pressure, the rates were off by a mean factor of 18.1 in ωB97M-V, 19.8 in PBE0-D3(BJ) and 86.0 in r²SCAN-D4. As free-energy barriers, in ωB97M-V, 8 differences between them of over 0.2 eV (0.68 on average) were 29% off, and 100% had the right sign. So ωB97M-V missed our pass mark (tenfold, with differences under 50% off and 85% right in sign). No transition metal's rate was checked, nor the slowing at low pressure. These rates aren't in the simulation.", "[RuCl2(CO)3]2": {"fastest_at_400_°C": "Ru2Cl4(CO)6 → Ru2Cl4(CO)5 + CO", "doubts": ["Some of these results are doubtful; see the notes after them."], "log10 of a ceiling on the calculated channels' forward rate per second at 200, 300 and 400 °C": {"ωB97M-V": [6.9, 6.8, 6.8], "PBE0-D3(BJ)": [6.9, 6.8, 6.4], "r²SCAN-D4": [6.8, 6.8, 6.2], "ωB97M(2)": [6.9, 6.8, 6.8], "CCSD(T)": [6.9, 6.8, 6.8]}, "note": "The rate also counts the bridged molecule's own channels, which fade as it splits, so it can fall with temperature.", "notes_on_the_results": {"doubts": ["The splitting of Ru2Cl4(CO)6 isn't counted as decomposition. In ωB97M-V, under 0.1% of the formula units in 10 Pa are single RuCl2(CO)3 at 100 °C, and 6.03% at 400 °C. The total lacks their reactions with each other, and the oligomers' own channels, but for a neutral ligand's loss."]}}, "(CH3)3CNH2": {"fastest_at_400_°C": "(CH3)3CNH2 → CH3C(CH3)NH2 + CH3", "log10 of a ceiling on the calculated channels' forward rate per second at 200, 300 and 400 °C": {"ωB97M-V": [-17.9, -11.6, -7.0], "PBE0-D3(BJ)": [-16.1, -9.9, -5.6], "r²SCAN-D4": [-13.8, -7.9, -3.9], "ωB97M(2)": [-18.6, -12.3, -7.6], "CCSD(T)": [-18.3, -11.8, -7.1]}}}}, "simulated_growth": {"about": "Simulated every 25 °C. Growth is the metal's atoms a nm² in the last cycle, and counts from 0.15. It's unlimited, as in chemical vapour deposition, if it's over 30 or if a dose of the precursor by itself still deposits over a quarter as much after 200 to 1,900 s of it, on the shared steps, which lack any traps or routes that this cycle's add. That deposit may then still be changing, by tenfold or more. What one reactant deposits otherwise is named at about that share, and etching is a net loss of the metal. Such rates assume an endless supply of gas. Self-limited growth needn't be saturated, since the cycle may clear the residues that stop a reactant by itself. A window is where growth is self-limited, the metal's share of the deposit is within 9 at.% of the film's, the precursor doesn't go on depositing with its residues, and no foreign solid is named. One is named only if it's favoured at the end of every dose (in unlimited growth, of the precursor's), among the elements and the incomplete set of compounds, nearly all binary, that were calculated. The face also has to hold over one atom a nm² of each of its foreign elements, even if only in whole ligands, so a solid may be favoured within a window too. Of several, the one that gains most for each of its atoms is named, though another may be more stable. All four functionals put every checked deposition from a halide, a carbonyl or RuO4 too far uphill, by about half of its enthalpy's mean size, so a lack of growth, or etching, may be false even where they agree.", "doubt": "The precursor's carbon has no sink in the model's main runs, so any that stays shuts the face, and limits the growth by assumption. A lack of deposition by the precursor alone, or a window's upper end, is therefore no sign that it's stable. In the other limit, if its carbon can also become graphite with no barrier, which may be too easy, the precursor alone first goes on depositing at 300 °C in rev-vdW-DF2. Only bare C atoms and chains become graphite, so any other fragments can jam the face, and delay that by over 100 K. RuCl3 (which is assumed to be as volatile as RuI3) leaves as fast as its vapour pressure in the model allows at 425 to 475 °C in rev-vdW-DF2; 375 to 550 °C in r²SCAN+rVV10; 425 to 525 °C in optB88-vdW. That rate is an upper bound, and the pressure can be several powers of ten off, so any etching, onset or end of growth there is unsure.", "rev-vdW-DF2": {"outcomes": {"50 to 275 °C": "no growth of Ru", "300 to 475 °C": "unlimited growth", "500 to 650 °C": "unlimited growth, with solid C favoured"}, "°C": [100, 150, 200, 250, 300, 350, 400], "Ru in a cycle": [0, 0, 0, 0.041, 0.38, 2.8, 18], "Ru from the precursor alone, with no sink for its carbon": [0, 0, 0, 0.019, 0.3, 2.7, 18], "Ru from the precursor alone, if its residues can form solids, and its carbon graphite, with no barrier": [0, 0, 0, 0.019, 0.3, 2.7, 18], "still_changing_in_the_last_cycle": "50 and 525 to 600 °C", "C left in broken ligands by its first dose": [0, 0, 0, 0, 0, 0, 0], "at_275_°C_where_the_cycles_give_no_growth": {"left_on_each_nm2": {"Cl*": 8.5}, "most_limiting_step": "2 Cl* → Cl2(g), in the dose and purge of [RuCl2(CO)3]2. Its barrier on the bare face is 5.22 eV. Made ten times faster both ways, it raises the growth a few cycles later from 0.15 to 0.4, the most of 6 tried that pile up no residue. Over the last 20 of 200 more cycles the mean growth is 0.4 with that haste, and 0.15 without."}}, "r²SCAN+rVV10": {"outcomes": {"50 to 325 °C": "no growth of Ru", "350 to 525 °C": "unlimited growth", "550 to 650 °C": "unlimited growth, with solid C favoured"}, "°C": [100, 150, 200, 250, 300, 350, 400], "Ru in a cycle": [0, 0, 0, 0, 0.025, 0.23, 1.4], "Ru from the precursor alone, with no sink for its carbon": [0, 0, 0, 0, 0.011, 0.17, 1.4], "Ru from the precursor alone, if its residues can form solids, and its carbon graphite, with no barrier": [0, 0, 0, 0, 0.011, 0.17, 1.4], "still_changing_in_the_last_cycle": "550 to 625 °C", "C left in broken ligands by its first dose": [0, 0, 0, 0, 0, 0, 0], "at_325_°C_where_the_cycles_give_no_growth": {"left_on_each_nm2": {"Cl*": 8.7}, "most_limiting_step": "2 Cl* → Cl2(g), in the dose and purge of [RuCl2(CO)3]2. Its barrier on the bare face is 5.78 eV. Made ten times faster both ways, it raises the growth a few cycles later from 0.092 to 0.26, the most of 6 tried that pile up no residue. Over the last 20 of 200 more cycles the mean growth is 0.26 with that haste, and 0.092 without."}}, "optB88-vdW": {"outcomes": {"50 to 275 °C": "no growth of Ru", "300 to 500 °C": "unlimited growth", "525 to 650 °C": "unlimited growth, with solid C favoured"}, "°C": [100, 150, 200, 250, 300, 350, 400], "Ru in a cycle": [0, 0, 0, 0.013, 0.18, 1.6, 12], "Ru from the precursor alone, with no sink for its carbon": [0, 0, 0, 0.0072, 0.14, 1.5, 12], "Ru from the precursor alone, if its residues can form solids, and its carbon graphite, with no barrier": [0, 0, 0, 0.0072, 0.14, 1.5, 12], "still_changing_in_the_last_cycle": "525 to 625 °C", "C left in broken ligands by its first dose": [0, 0, 0, 0, 0, 0, 0], "at_275_°C_where_the_cycles_give_no_growth": {"left_on_each_nm2": {"Cl*": 8.8}, "most_limiting_step": "2 Cl* → Cl2(g), in the dose and purge of [RuCl2(CO)3]2. Its barrier on the bare face is 5.14 eV. Made ten times faster both ways, it raises the growth a few cycles later from 0.058 to 0.2, the most of 6 tried that pile up no residue. Over the last 20 of 200 more cycles the mean growth is 0.2 with that haste, and 0.058 without."}}, "RPBE": {"outcomes": {"50 to 325 °C": "no growth of Ru", "350 to 600 °C": "unlimited growth", "625 to 650 °C": "unlimited growth, with solid C favoured"}, "°C": [100, 150, 200, 250, 300, 350, 400], "Ru in a cycle": [0, 0, 0, 0.0057, 0.04, 0.31, 1.9], "Ru from the precursor alone, with no sink for its carbon": [0, 0, 0, 0, 0.038, 0.3, 1.9], "Ru from the precursor alone, if its residues can form solids, and its carbon graphite, with no barrier": [0, 0, 0, 0, 0.038, 0.3, 1.9], "still_changing_in_the_last_cycle": "650 °C", "C left in broken ligands by its first dose": [0, 0, 0, 0, 0, 0, 0], "at_325_°C_where_the_cycles_give_no_growth": {"left_on_each_nm2": {"Cl*": 6.9}, "most_limiting_step": "2 Cl* → Cl2(g), in the dose and purge of [RuCl2(CO)3]2. Its barrier on the bare face is 4.19 eV. Made ten times faster both ways, it raises the growth a few cycles later from 0.11 to 0.46, the most of 11 tried that pile up no residue. Over the last 20 of 200 more cycles the mean growth is 0.46 with that haste, and 0.11 without."}}, "rev-vdW-DF2, if every adsorbate crowds every other": {"50 to 275 °C": "no growth of Ru", "300 to 550 °C": "unlimited growth", "575 to 650 °C": "unlimited growth, with solid C favoured"}, "rev-vdW-DF2, if a metal atom can join or leave the film with one halogen, as at a kink": {"50 to 275 °C": "no growth of Ru", "300 to 475 °C": "unlimited growth", "500 to 650 °C": "unlimited growth, with solid C favoured"}}, "one_simulated_cycle": {"about": "Cycle 24 of rev-vdW-DF2's simulation at 300 °C, on each nm². Only the largest amounts are given.", "doses": [{"dose": "[RuCl2(CO)3]2", "gases_given_off_less_taken_up": {"CO(g)": 1.1, "RuCl2(CO)3(g)": -0.38, "Cl2(g)": 0.3}, "left_after_its_purge": {"Cl*": 8.5}}, {"dose": "(CH3)3CNH2", "gases_given_off_less_taken_up": {"Cl2(g)": 0.072}, "left_after_its_purge": {"Cl*": 8.3}}]}, "simulated_window_up_to_400_°C": {"rev-vdW-DF2": "none", "r²SCAN+rVV10": "none", "optB88-vdW": "none", "RPBE": "none", "agreement": "No functional has one.", "rev-vdW-DF2, if every adsorbate crowds every other": "none", "rev-vdW-DF2, if the steps whose tops weren't found have no barrier": "none", "rev-vdW-DF2, if a metal atom can join or leave the film with one halogen, as at a kink": "none"}}